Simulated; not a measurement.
{"formula": "AcGaO3", "space_group": "Pm-3m", "property": "band gap", "method": {"name": "HSE06, without phonons or spin–orbit coupling, but for the values that name the coupling", "program": "dft"}, "notes": ["HSE06's band edges were sought on its k-mesh, at points where the ground state's bands lie at or near their edges, and where its own levels pointed to a narrower gap. So a place that symmetry doesn't fix is usually taken from those bands, and is only rough.", "The change that spin–orbit coupling makes to the gap is from HSE06 made self-consistent with it.", "Coordinates of k are in the reciprocal axes of the conventional cell."], "values": {"band_gap_eV": 4.94, "gap_type": "indirect", "valence_top_at": "near k = (0.29, 0.29, 0)", "conduction_bottom_at": "Γ", "least_direct_gap_eV": 5.04, "least_direct_gap_at": "Γ", "band_gap_with_spin_orbit_eV": 4.88, "gap_type_with_spin_orbit": "direct, or nearly so", "least_direct_gap_with_spin_orbit_eV": 4.88}, "structure": {"cell": {"a": 3.944}, "sites": [["Ga", "1a", 0, 0, 0], ["Ac", "1b", 0.5, 0.5, 0.5], ["O", "3d", 0.5, 0, 0]], "relaxed_in": "r²SCAN", "starting_structure": "a calculated one from the Materials Project"}, "ground_state": {"method": "r²SCAN", "program": "dft", "energy_above_hull_meV_per_atom": 0, "band_gap_eV": 3.92, "band_gap_with_spin_orbit_eV": 3.89, "magnetic_order": "none"}, "notes_on_the_results": {"on_the_method": {"known_error": "In our tests on crystals other than halides to which it gave 4 to 6 eV, HSE06 missed 14 measured band gaps by 0.4 eV on average, nearly always too narrow, and 28 edges of absorption by as much, either way."}}, "run_times": {"this_property": ["HSE06 single point with band energies, 2 runs (5 atoms): 19 s (54 k-points, bands at 1 k-point) and 32 s (5×5×5 k-mesh, bands at 3 k-points) on 16 vCPUs (AMD EPYC).", "HSE06+SOC single point with band energies (5 atoms, 54 k-points, bands at 1 k-point): 93 s on 16 vCPUs (Intel Xeon).", "Together these used 38 vCPU-minutes."]}}